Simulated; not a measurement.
{"formula": "Sr2MnTeO6", "space_group": "I4/m", "property": "refractive index and optical absorption", "method": {"name": "r²SCAN+U by independent particles, moved to HSE06's gap, without excitons, local fields, phonons or spin–orbit coupling", "program": "dft", "known_error": "We have no test on magnets, and in our tests on 54 other crystals with direct gaps over 1.2 eV, it missed the refractive index measured below the gap by 3% on average."}, "notes": ["In a magnet one shift for all transitions is crude, and those within an ion's own shell, which colour many such crystals, are missing. If p, d or f levels of Te form a band edge, spin–orbit coupling mixes them, which can brighten a weak or forbidden transition, though not one that parity forbids, and can shrink the spread between polarisations.", "The onsets share the error of HSE06's gap. In our tests on eight chalcogenides of divalent manganese, HSE06 missed the measured gap by 0.3 eV on average, and was about 1 eV too narrow in the one oxide.", "The remaining notes are on the crystal's structure and ground state.", "In our tests on oxides of divalent Mn or Ni, the gap in r²SCAN with a U was mostly too narrow, by up to 1.8 eV.", "r²SCAN+U can choose the wrong magnetic order, or give one to a crystal that really has none."], "structure": {"cell": {"a": 5.651, "c": 8.146}, "sites": [["Sr", "4d", 0, 0.5, 0.25], ["Mn", "2a", 0, 0, 0], ["Te", "2b", 0, 0, 0.5], ["O", "4e", 0, 0, 0.2627], ["O", "8h", 0.2168, 0.3093, 0]], "relaxed_in": "r²SCAN+U (U = 1.7 eV on Mn)", "starting_structure": "a calculated one from the Open Quantum Materials Database"}, "values": {"refractive_index_at_long_wavelengths": 1.97, "electronic_permittivity": 3.87, "refractive_index_at_589_nm": 2.02, "refractive_index_at_589_nm_by_polarisation": {"across c": 2.01, "along c": 2.05}, "birefringence_at_long_wavelengths": 0.034, "birefringence_at_589_nm": 0.038, "abbe_number": null, "onset_of_direct_absorption_at_1_per_μm_eV": 3.37, "onset_above_band_gap_eV": 0.89, "onset_of_direct_absorption_at_10_per_μm_eV": 4.14, "direct_absorption_at_589_nm_per_μm": 0, "efficiency_of_an_ideal_solar_cell_0.5_μm_thick_by_direct_absorption_percent": 3.3}, "ground_state": {"method": "r²SCAN+U", "program": "dft", "energy_above_hull_meV_per_atom": 0, "magnetic_order": "antiferromagnetic"}, "notes_on_the_results": {"notes": ["Every transition is moved up by 0.79 eV, which makes the least direct gap 2.48 eV, as in HSE06. That is also its band gap.", "The transition across r²SCAN+U's least direct gap is forbidden or nearly so: its Kane energy 2|p|²/m is under 0.01 eV. The first transition at that point whose mean Kane energy is 1 eV or more lies 2.36 eV higher.", "Direct absorption that is under 1 per μm, but can still matter in a thick piece, begins at the least direct gap of 2.48 eV.", "Some polarisation reaches 1 per μm at 3.18 eV, and at 3.70 eV all of them do, a spread of 0.52 eV. By axis, it is first reached at 3.18 eV across c and 3.70 eV along c.", "Up to 9 eV, the mean ε₂, smoothed, has peaks of 2.5 at 4.4 eV, 2.4 at 4.8 eV and 2.2 at 7.4 eV.", "The mean index rises by 0.0486 from 656 to 486 nm, for an Abbe number of 21.0, which doesn't count, since the crystal absorbs at or near those wavelengths.", "Sunlight (AM1.5G) offers 6.5 mA/cm² above the band gap of 2.48 eV, of which a film 500 nm thick on a mirror, with no reflection at its front, absorbs 1.7. With only the radiative loss of a perfect absorber with that gap, a film's efficiency would be 3.3%."]}, "run_times": {"this_property": ["HSE06 single point (20 atoms, 32 k-points, spin-polarised): 24 s on 16 vCPUs (AMD EPYC).", "r²SCAN+U single point with independent-particle optics, 2 runs (20 atoms, 150 k-points, spin-polarised): 28 s (1 k-point for the optics, 59 empty bands) and 7.6 min (88 empty bands) on 16 vCPUs (AMD EPYC).", "Together these used 2.2 vCPU-hours."]}}